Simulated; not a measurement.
{"formula": "Cs2KAl3F12", "space_group": "R-3m", "property": "infrared spectrum", "method": {"name": "r²SCAN, from the harmonic vibrations at Γ and the Born charges", "program": "dft", "known_error": "In our tests of r²SCAN on 200 measured infrared and Raman lines of 41 crystals, half of the frequencies were within 1.6% and nine in ten within 7%, soft ones worst, but no intensity was compared with a measurement."}, "notes": ["By symmetry, the optical modes are 5A1g + 7Eg, seen in Raman spectra alone; 7A2u + 10Eu, seen in infrared spectra alone; and 3A1u + 2A2g, seen in neither.", "Only a few kinds of bond are examined in naming a mode's motion, so it may also stretch others.", "The lines are at their harmonic, transverse frequencies. Stability away from Γ wasn't calculated. Intensities are areas, averaged over directions and for a mole of the formula as it's written. A relative one has the largest as 100, and is null where symmetry forbids the line. Brackets give the direction of the field that is absorbed. Only the main shares of the kinetic energy are given.", "The remaining notes are on the crystal's structure and ground state.", "The gap of a halide in r²SCAN is typically 25 to 35% too narrow, by our tests."], "caution": "Some of these results are doubtful; see the notes after them.", "values": {"infrared_active_lines": 17, "strongest_line_cm-1": 539, "its_intensity_km_per_mol": 1484, "total_intensity_km_per_mol": 5112, "highest_polar_longitudinal_frequency_cm-1": 788, "lines": [{"frequency_cm-1": 36, "symmetry": "Eg", "relative_intensity": null, "raman_active": true, "kinetic_energy": "Cs 57%, F 43%"}, {"frequency_cm-1": 55, "symmetry": "Eu (⊥ c)", "relative_intensity": 8, "raman_active": false, "kinetic_energy": "Cs 55%, F 33%"}, {"frequency_cm-1": 70, "symmetry": "Eg", "relative_intensity": null, "raman_active": true, "kinetic_energy": "F 57%, Cs 43%"}, {"frequency_cm-1": 73, "symmetry": "A1g", "relative_intensity": null, "raman_active": true, "kinetic_energy": "Cs 99%"}, {"frequency_cm-1": 81, "symmetry": "A2u (∥ c)", "relative_intensity": 2, "raman_active": false, "kinetic_energy": "Cs 53%, F 22%, K 18%"}, {"frequency_cm-1": 117, "symmetry": "A1u", "relative_intensity": null, "raman_active": false, "kinetic_energy": "F 86%"}, {"frequency_cm-1": 129, "symmetry": "Eu (⊥ c)", "relative_intensity": 2, "raman_active": false, "kinetic_energy": "K 64%, F 28%"}, {"frequency_cm-1": 131, "symmetry": "A2u (∥ c)", "relative_intensity": 8, "raman_active": false, "kinetic_energy": "K 60%, F 33%"}, {"frequency_cm-1": 136, "symmetry": "A1g", "relative_intensity": null, "raman_active": true, "kinetic_energy": "F 99%"}, {"frequency_cm-1": 190, "symmetry": "Eu (⊥ c)", "relative_intensity": 0, "raman_active": false, "kinetic_energy": "F 82%, Al 18%"}, {"frequency_cm-1": 204, "symmetry": "A2g", "relative_intensity": null, "raman_active": false, "kinetic_energy": "F 100%"}, {"frequency_cm-1": 217, "symmetry": "Eg", "relative_intensity": null, "raman_active": true, "kinetic_energy": "F 100%"}, {"frequency_cm-1": 220, "symmetry": "Eu (⊥ c)", "relative_intensity": 3, "raman_active": false, "kinetic_energy": "F 68%, K 24%"}, {"frequency_cm-1": 233, "symmetry": "Eu (⊥ c)", "relative_intensity": 6, "raman_active": false, "kinetic_energy": "F 89%"}, {"frequency_cm-1": 243, "symmetry": "A2u (∥ c)", "relative_intensity": 1, "raman_active": false, "kinetic_energy": "F 84%"}, {"frequency_cm-1": 244, "symmetry": "Eg", "relative_intensity": null, "raman_active": true, "kinetic_energy": "F 100%"}, {"frequency_cm-1": 311, "symmetry": "A1u", "relative_intensity": null, "raman_active": false, "kinetic_energy": "Al 70%, F 30%"}, {"frequency_cm-1": 322, "symmetry": "Eu (⊥ c)", "relative_intensity": 98, "raman_active": false, "kinetic_energy": "F 54%, Al 45%"}, {"frequency_cm-1": 332, "symmetry": "A2u (∥ c)", "relative_intensity": 0, "raman_active": false, "kinetic_energy": "F 94%"}, {"frequency_cm-1": 336, "symmetry": "Eu (⊥ c)", "relative_intensity": 3, "raman_active": false, "kinetic_energy": "F 76%, Al 22%"}, {"frequency_cm-1": 351, "symmetry": "Eg", "relative_intensity": null, "raman_active": true, "kinetic_energy": "F 100%"}, {"frequency_cm-1": 360, "symmetry": "A1g", "relative_intensity": null, "raman_active": true, "kinetic_energy": "F 100%"}, {"frequency_cm-1": 370, "symmetry": "A1g", "relative_intensity": null, "raman_active": true, "kinetic_energy": "F 100%"}, {"frequency_cm-1": 410, "symmetry": "A2u (∥ c)", "relative_intensity": 4, "raman_active": false, "kinetic_energy": "F 84%"}, {"frequency_cm-1": 430, "symmetry": "A2g", "relative_intensity": null, "raman_active": false, "kinetic_energy": "F 100%", "motion": "stretches Al–F"}, {"frequency_cm-1": 440, "symmetry": "Eg", "relative_intensity": null, "raman_active": true, "kinetic_energy": "F 100%", "motion": "stretches Al–F"}, {"frequency_cm-1": 529, "symmetry": "A1g", "relative_intensity": null, "raman_active": true, "kinetic_energy": "F 100%", "motion": "stretches Al–F"}, {"frequency_cm-1": 539, "symmetry": "Eu (⊥ c)", "relative_intensity": 100, "raman_active": false, "kinetic_energy": "Al 62%, F 38%", "motion": "stretches Al–F"}, {"frequency_cm-1": 555, "symmetry": "A2u (∥ c)", "relative_intensity": 0, "raman_active": false, "kinetic_energy": "Al 93%", "motion": "stretches Al–F"}, {"frequency_cm-1": 568, "symmetry": "Eu (⊥ c)", "relative_intensity": 16, "raman_active": false, "kinetic_energy": "F 54%, Al 46%", "motion": "stretches Al–F"}, {"frequency_cm-1": 585, "symmetry": "A1u", "relative_intensity": null, "raman_active": false, "kinetic_energy": "F 84%, Al 16%", "motion": "stretches Al–F"}, {"frequency_cm-1": 613, "symmetry": "Eg", "relative_intensity": null, "raman_active": true, "kinetic_energy": "F 100%", "motion": "stretches Al–F"}, {"frequency_cm-1": 693, "symmetry": "Eu (⊥ c)", "relative_intensity": 0, "raman_active": false, "kinetic_energy": "Al 59%, F 41%", "motion": "stretches Al–F"}, {"frequency_cm-1": 700, "symmetry": "A2u (∥ c)", "relative_intensity": 92, "raman_active": false, "kinetic_energy": "Al 62%, F 38%", "motion": "stretches Al–F"}]}, "structure": {"cell": {"a": 7.07, "c": 18.76}, "sites": [["Cs", "6c", 0, 0, 0.3829], ["K", "3a", 0, 0, 0], ["Al", "9d", 0.5, 0, 0.5], ["F", "18h", 0.1244, 0.8756, 0.1597], ["F", "18h", 0.1541, 0.8459, 0.7402]], "relaxed_in": "r²SCAN", "starting_structure": "a calculated one from the Materials Cloud three-dimensional crystals database, as copied in the data set Massive Atomic Diversity"}, "ground_state": {"method": "r²SCAN", "program": "dft", "energy_above_hull_meV_per_atom": 0, "magnetic_order": "none"}, "notes_on_the_results": {"notes": ["The second strongest line, at 322 cm⁻¹, is 98% as strong as the strongest, so a small error could make them change places.", "The Born charges, as means over directions and each element's atoms, are 1.32 for Cs, 1.19 for K, 2.91 for Al and −1.05 for F. A line's dipole needn't follow from the mean Born charges, since their principal values run from −1.54 to −0.77 for F."]}, "run_times": {"this_property": ["r²SCAN DFPT Γ-point phonons, permittivity and Born charges with their ground state (18 atoms, 50 k-points, further k-points of its own for the field's response): 32 s on 16 vCPUs (AMD EPYC)."]}}